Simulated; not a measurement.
{"formula": "LaZn2Si2", "space_group": "P4/mmm", "property": "relaxed structure and formation energy", "method": {"name": "r²SCAN", "program": "dft", "known_error": "On alloys and other crystals with few anions or none in our tests, it missed measured formation enthalpies by 0.05 eV per atom and volumes by 1.5% on average. Its competing phases and elements may have used any of our builds. Put on one zero, their energies agreed within 0.13 meV per atom in nine of ten, but about one magnetic run in fifty ended in another state."}, "notes": ["A learned potential took the relaxation's first steps, and DFT finished it. No distortion of lower symmetry was looked for, except any that an order of spins or orbitals brings, so the crystal may be unstable against one.", "The hull is built from a list of measured and predicted phases of these elements, in the same method. Most of those were relaxed by a learned potential and then loosely by DFT, which in a few left the potential's cell as it was.", "The states at the Fermi level are averaged over about 0.1 eV.", "The formation energy is relative to double hcp La, hcp Zn and diamond Si."], "values": {"formation_energy_eV_per_atom": -0.417, "energy_above_hull_meV_per_atom": 81, "cohesive_energy_eV_per_atom": 3.66, "band_gap_eV": 0.0, "states_at_fermi_level_per_eV_per_atom": 0.28, "unenhanced_sommerfeld_coefficient_mJ_per_K2_per_mol_of_atoms": 0.66, "density_g_per_cm3": 5.78, "volume_Å3_per_atom": 18.73, "magnetic_order": "none", "dimensions_of_bonding": 3, "is_polar": false, "nearest_neighbours_Å": {"Si–Si": 2.33, "Zn–Si": 2.6, "La–Si": 3.15}, "neighbours": {"La": "8 Si at 3.15 Å and 8 Zn at 3.43 Å", "Zn": "4 Si at 2.60 Å, 4 Zn at 2.93 Å and 4 La at 3.43 Å", "Si": "1 Si at 2.33 Å, 4 Zn at 2.60 Å and 4 La at 3.15 Å [1 more Si at 3.13 Å]"}, "lowest_mixture_of_other_formulas": [{"formula": "La2Zn6Si3", "space_group": "P-62m", "share_of_atoms": 0.629, "formation_energy_eV_per_atom": -0.476, "structure_is_by_analogy": true}, {"formula": "La3Zn2Si4", "space_group": "C2/m", "share_of_atoms": 0.257, "formation_energy_eV_per_atom": -0.773, "structure_is_from": "Alexandria"}, {"formula": "Si", "share_of_atoms": 0.114}], "energy_above_that_mixture_meV_per_atom": 81}, "structure": {"cell": {"a": 4.141, "c": 5.462}, "sites": [["La", "1a", 0, 0, 0], ["Zn", "2e", 0, 0.5, 0.5], ["Si", "2h", 0.5, 0.5, 0.2135]], "relaxed_in": "r²SCAN", "before_relaxation": {"source": "a guess, made by putting other elements into another crystal's structure, and relaxing or resizing it with learned potentials", "space_group": "P4/mmm", "cell": {"a": 4.152, "c": 5.422}, "sites": [["La", "1a", 0, 0, 0], ["Zn", "2e", 0, 0.5, 0.5], ["Si", "2h", 0.5, 0.5, 0.2154]]}}, "notes_on_the_results": {"notes": ["Another structure of this formula, one from Alexandria in space group I4/mmm, lies 48 meV per atom below the crystal. That structure has a formation energy of −0.466 eV per atom and 18.6 Å³ per atom, and is listed with 5 atoms in its primitive cell. On its own mesh of k-points, that structure's gap is zero in r²SCAN.", "The relaxed crystal is itself among the listed phases, one built by analogy with a form of LaMg₂Si₂.", "No lower state came from starting with parallel or opposed spins."]}, "run_times": {"relaxation_and_ground_state": ["The learned potential PET-MAD, first guess at the structure, which DFT may not use (5 atoms): 10 s on 4 vCPUs (AMD EPYC).", "r²SCAN single point, 14 runs: from 5 s (5 atoms, 400 k-points, light settings) to 13 s (10 atoms, 200 k-points, spin-polarised, light settings) on 4 vCPUs (Intel Xeon), summing to 2.0 min.", "r²SCAN relaxation, 2 runs (5 atoms): 13 s (392 k-points, 6 steps) and 17 s (864 k-points, 5 steps) on 4 vCPUs (Intel Xeon).", "r²SCAN single point with band energies (5 atoms, 490 k-points, bands at 205 k-points): 7 s on 4 vCPUs (Intel Xeon).", "Together these used 11 vCPU-minutes."]}}